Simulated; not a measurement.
{"series": "dissociative adsorption, as the crystal changes (reaction: B₂H₆(g) → BH₃* + BH₃(g); face: (001)-2×1; cover of the other sites: H; site: the two atoms of one dimer)", "what_changes": "the crystal", "about": "These values are gathered from the members' own records, and the series may have further members that aren't given here. A pair of members is compared in the methods that have both. The methods disagree on it if two put it in opposite orders, each by more than any stated margin, and it's otherwise too close to tell if one is within that margin. Signs are counted likewise. A percentage is null where the mean size is within the margin. Agreement between methods doesn't show that they're right.", "quantities": [{"quantity": "the largest rise on the whole way from the reactants to the products, any desorption included, in eV", "methods_and_checks": [{"for": ["Ge, at the two atoms of one dimer (bare Ge and bare Ge)", "Si₀.₂₅Ge₀.₇₅, at the two atoms of one dimer (bare Si and bare Si)", "Si₀.₇₅Ge₀.₂₅, at the two atoms of one dimer (bare Si and bare Si)"], "about": "Plane-wave PAW DFT on slabs in the DFT code, with no zero-point terms. A learned potential proposed the structures, r²SCAN+rVV10 converged them, and any other method is a single point on those. This sort of step missed our check against measurements. Against 3 measured activation energies of hydrides' and HCl's sticking on Si(001) and Ge(001), with zero-point terms added and the lowest of our mechanisms for each, r²SCAN+rVV10 was off by 0.33 eV on average (98% of their mean size), and too low in each. On the same structures the error was 0.26 eV (77%) in HSE06-D3(BJ), 0.21 eV (62%) in rev-vdW-DF2, 0.19 eV (57%) in RPBE. An apparent activation energy of sticking is only a rough measure of the saddle's energy from the gas. RPBE has no dispersion term, so can put a state that dispersion binds, as it does a large adsorbed molecule, far too high. The methods' agreement is therefore also counted without it. A value “on a cluster” is a hybrid's on the slab, corrected to the named method on a cluster that is cut from it, and so isn't independent of that hybrid's."}, {"for": ["Si, at the two atoms of one dimer (bare Si and bare Si)", "Si₀.₅Ge₀.₅, at the two atoms of one dimer (bare Si and bare Si)"], "about": "Plane-wave PAW DFT on slabs in the DFT code, with no zero-point terms. A learned potential proposed the structures, r²SCAN+rVV10 converged them, and any other method is a single point on those. This sort of step missed our check against measurements. Against 3 measured activation energies of hydrides' and HCl's sticking on Si(001) and Ge(001), with zero-point terms added and the lowest of our mechanisms for each, r²SCAN+rVV10 was off by 0.33 eV on average (98% of their mean size), and too low in each. On the same structures the error was 0.26 eV (77%) in HSE06-D3(BJ), 0.21 eV (62%) in rev-vdW-DF2, 0.19 eV (57%) in RPBE. An apparent activation energy of sticking is only a rough measure of the saddle's energy from the gas. RPBE has no dispersion term, so can put a state that dispersion binds, as it does a large adsorbed molecule, far too high. The methods' agreement is therefore also counted without it."}], "members": [{"member": "Ge, at the two atoms of one dimer (bare Ge and bare Ge)", "r²SCAN+rVV10": 0.9, "HSE06-D3(BJ)": 1.04, "rev-vdW-DF2": 1.1, "RPBE": 0.99, "ωB97M-V on a cluster": 0.93}, {"member": "Si, at the two atoms of one dimer (bare Si and bare Si)", "note": "Its own record says why its value may be off, so it's left out here."}, {"member": "Si₀.₂₅Ge₀.₇₅, at the two atoms of one dimer (bare Si and bare Si)", "r²SCAN+rVV10": 0.61, "HSE06-D3(BJ)": 0.66, "rev-vdW-DF2": 0.57, "RPBE": 0.34, "ωB97M-V on a cluster": 0.47}, {"member": "Si₀.₅Ge₀.₅, at the two atoms of one dimer (bare Si and bare Si)", "r²SCAN+rVV10": 0.6, "HSE06-D3(BJ)": 0.65, "rev-vdW-DF2": 0.57, "RPBE": 0.3, "ωB97M-V": 0.46}, {"member": "Si₀.₇₅Ge₀.₂₅, at the two atoms of one dimer (bare Si and bare Si)", "r²SCAN+rVV10": 0.6, "CCSD(T) on a cluster": 0.42, "HSE06-D3(BJ)": 0.64, "rev-vdW-DF2": 0.56, "RPBE": 0.34, "ωB97M-V on a cluster": 0.45}], "agreement": {"margin": 0.03, "all methods but RPBE and ωB97M-V on a cluster and CCSD(T) on a cluster": {"on_each_member's_sign": {"agree": 4, "disagree": 0}, "on_each_pair's_order": {"agree": 3, "disagree": 0, "too_close_to_tell": 3}}, "all methods": {"on_each_member's_sign": {"agree": 4, "disagree": 0}, "on_each_pair's_order": {"agree": 3, "disagree": 0, "too_close_to_tell": 3}}, "HSE06-D3(BJ) against r²SCAN+rVV10": {"on_each_member's_sign": {"agree": 4, "disagree": 0}, "on_each_pair's_order": {"agree": 3, "disagree": 0, "too_close_to_tell": 3}, "mean_difference": 0.07, "mean_absolute_difference_as_percent_of_the_mean_size": 10.3, "mean_absolute_difference_in_changes_between_members_as_percent_of_their_mean_size": 33.0}, "rev-vdW-DF2 against r²SCAN+rVV10": {"on_each_member's_sign": {"agree": 4, "disagree": 0}, "on_each_pair's_order": {"agree": 3, "disagree": 0, "too_close_to_tell": 3}, "mean_difference": 0.0225, "mean_absolute_difference_as_percent_of_the_mean_size": 11.4, "mean_absolute_difference_in_changes_between_members_as_percent_of_their_mean_size": 80.2}, "RPBE against r²SCAN+rVV10": {"on_each_member's_sign": {"agree": 4, "disagree": 0}, "on_each_pair's_order": {"agree": 3, "disagree": 0, "too_close_to_tell": 3}, "mean_difference": -0.185, "mean_absolute_difference_as_percent_of_the_mean_size": 33.9, "mean_absolute_difference_in_changes_between_members_as_percent_of_their_mean_size": 129.7}, "ωB97M-V on a cluster against r²SCAN+rVV10": {"on_each_member's_sign": {"agree": 3, "disagree": 0}, "on_each_pair's_order": {"agree": 2, "disagree": 0, "too_close_to_tell": 1}, "mean_difference": -0.0867, "mean_absolute_difference_as_percent_of_the_mean_size": 15.2, "mean_absolute_difference_in_changes_between_members_as_percent_of_their_mean_size": 60.0}}}, {"quantity": "the adsorption energy, in eV", "methods_and_checks": [{"for": ["Ge, at the two atoms of one dimer (bare Ge and bare Ge)", "Si₀.₂₅Ge₀.₇₅, at the two atoms of one dimer (bare Si and bare Si)", "Si₀.₇₅Ge₀.₂₅, at the two atoms of one dimer (bare Si and bare Si)"], "about": "Plane-wave PAW DFT on slabs in the DFT code, with no zero-point terms. A learned potential proposed the structures, r²SCAN+rVV10 converged them, and any other method is a single point on those. This sort of step missed our check against measurements. Against 3 measured activation energies of hydrides' and HCl's sticking on Si(001) and Ge(001), with zero-point terms added and the lowest of our mechanisms for each, r²SCAN+rVV10 was off by 0.33 eV on average (98% of their mean size), and too low in each. On the same structures the error was 0.26 eV (77%) in HSE06-D3(BJ), 0.21 eV (62%) in rev-vdW-DF2, 0.19 eV (57%) in RPBE. An apparent activation energy of sticking is only a rough measure of the saddle's energy from the gas. RPBE has no dispersion term, so can put a state that dispersion binds, as it does a large adsorbed molecule, far too high. The methods' agreement is therefore also counted without it. A value “on a cluster” is a hybrid's on the slab, corrected to the named method on a cluster that is cut from it, and so isn't independent of that hybrid's."}, {"for": ["Si, at the two atoms of one dimer (bare Si and bare Si)", "Si₀.₅Ge₀.₅, at the two atoms of one dimer (bare Si and bare Si)"], "about": "Plane-wave PAW DFT on slabs in the DFT code, with no zero-point terms. A learned potential proposed the structures, r²SCAN+rVV10 converged them, and any other method is a single point on those. This sort of step missed our check against measurements. Against 3 measured activation energies of hydrides' and HCl's sticking on Si(001) and Ge(001), with zero-point terms added and the lowest of our mechanisms for each, r²SCAN+rVV10 was off by 0.33 eV on average (98% of their mean size), and too low in each. On the same structures the error was 0.26 eV (77%) in HSE06-D3(BJ), 0.21 eV (62%) in rev-vdW-DF2, 0.19 eV (57%) in RPBE. An apparent activation energy of sticking is only a rough measure of the saddle's energy from the gas. RPBE has no dispersion term, so can put a state that dispersion binds, as it does a large adsorbed molecule, far too high. The methods' agreement is therefore also counted without it."}], "members": [{"member": "Ge, at the two atoms of one dimer (bare Ge and bare Ge)", "r²SCAN+rVV10": -0.31, "HSE06-D3(BJ)": -0.41, "rev-vdW-DF2": -0.3, "RPBE": 0.19, "ωB97M-V on a cluster": -0.4}, {"member": "Si, at the two atoms of one dimer (bare Si and bare Si)", "note": "Its own record lists a doubt. Its largest rise ends at a product far above its lowest.", "r²SCAN+rVV10": -0.27, "HSE06-D3(BJ)": -0.38, "rev-vdW-DF2": -0.29, "RPBE": 0.21}, {"member": "Si₀.₂₅Ge₀.₇₅, at the two atoms of one dimer (bare Si and bare Si)", "r²SCAN+rVV10": -0.25, "HSE06-D3(BJ)": -0.33, "rev-vdW-DF2": -0.24, "RPBE": 0.12, "ωB97M-V on a cluster": -0.29}, {"member": "Si₀.₅Ge₀.₅, at the two atoms of one dimer (bare Si and bare Si)", "r²SCAN+rVV10": -0.25, "HSE06-D3(BJ)": -0.33, "rev-vdW-DF2": -0.24, "RPBE": 0.12, "ωB97M-V": -0.32}, {"member": "Si₀.₇₅Ge₀.₂₅, at the two atoms of one dimer (bare Si and bare Si)", "r²SCAN+rVV10": -0.27, "CCSD(T) on a cluster": -0.18, "HSE06-D3(BJ)": -0.35, "rev-vdW-DF2": -0.27, "RPBE": 0.1, "ωB97M-V on a cluster": -0.31}], "agreement": {"margin": 0.03, "all methods but RPBE and ωB97M-V on a cluster and CCSD(T) on a cluster": {"on_each_member's_sign": {"agree": 5, "disagree": 0}, "on_each_pair's_order": {"agree": 2, "disagree": 0, "too_close_to_tell": 8}}, "all methods": {"on_each_member's_sign": {"agree": 0, "disagree": 5}, "on_each_pair's_order": {"agree": 0, "disagree": 5, "too_close_to_tell": 5}}, "HSE06-D3(BJ) against r²SCAN+rVV10": {"on_each_member's_sign": {"agree": 5, "disagree": 0}, "on_each_pair's_order": {"agree": 3, "disagree": 0, "too_close_to_tell": 7}, "mean_difference": -0.09, "mean_absolute_difference_as_percent_of_the_mean_size": 33.3, "mean_absolute_difference_in_changes_between_members_as_percent_of_their_mean_size": null}, "rev-vdW-DF2 against r²SCAN+rVV10": {"on_each_member's_sign": {"agree": 5, "disagree": 0}, "on_each_pair's_order": {"agree": 2, "disagree": 0, "too_close_to_tell": 8}, "mean_difference": 0.002, "mean_absolute_difference_as_percent_of_the_mean_size": 3.7, "mean_absolute_difference_in_changes_between_members_as_percent_of_their_mean_size": null}, "RPBE against r²SCAN+rVV10": {"on_each_member's_sign": {"agree": 0, "disagree": 5}, "on_each_pair's_order": {"agree": 0, "disagree": 3, "too_close_to_tell": 7}, "mean_difference": 0.418, "mean_absolute_difference_as_percent_of_the_mean_size": 154.8, "mean_absolute_difference_in_changes_between_members_as_percent_of_their_mean_size": null}, "ωB97M-V on a cluster against r²SCAN+rVV10": {"on_each_member's_sign": {"agree": 3, "disagree": 0}, "on_each_pair's_order": {"agree": 2, "disagree": 0, "too_close_to_tell": 1}, "mean_difference": -0.0567, "mean_absolute_difference_as_percent_of_the_mean_size": 20.5, "mean_absolute_difference_in_changes_between_members_as_percent_of_their_mean_size": 83.3}}}, {"quantity": "the reaction energy, in eV", "methods_and_checks": [{"for": ["Ge, at the two atoms of one dimer (bare Ge and bare Ge)", "Si₀.₂₅Ge₀.₇₅, at the two atoms of one dimer (bare Si and bare Si)", "Si₀.₇₅Ge₀.₂₅, at the two atoms of one dimer (bare Si and bare Si)"], "about": "Plane-wave PAW DFT on slabs in the DFT code, with no zero-point terms. A learned potential proposed the structures, r²SCAN+rVV10 converged them, and any other method is a single point on those. This sort of step missed our check against measurements. Against 3 measured activation energies of hydrides' and HCl's sticking on Si(001) and Ge(001), with zero-point terms added and the lowest of our mechanisms for each, r²SCAN+rVV10 was off by 0.33 eV on average (98% of their mean size), and too low in each. On the same structures the error was 0.26 eV (77%) in HSE06-D3(BJ), 0.21 eV (62%) in rev-vdW-DF2, 0.19 eV (57%) in RPBE. An apparent activation energy of sticking is only a rough measure of the saddle's energy from the gas. RPBE has no dispersion term, so can put a state that dispersion binds, as it does a large adsorbed molecule, far too high. The methods' agreement is therefore also counted without it. A value “on a cluster” is a hybrid's on the slab, corrected to the named method on a cluster that is cut from it, and so isn't independent of that hybrid's."}, {"for": ["Si, at the two atoms of one dimer (bare Si and bare Si)", "Si₀.₅Ge₀.₅, at the two atoms of one dimer (bare Si and bare Si)"], "about": "Plane-wave PAW DFT on slabs in the DFT code, with no zero-point terms. A learned potential proposed the structures, r²SCAN+rVV10 converged them, and any other method is a single point on those. This sort of step missed our check against measurements. Against 3 measured activation energies of hydrides' and HCl's sticking on Si(001) and Ge(001), with zero-point terms added and the lowest of our mechanisms for each, r²SCAN+rVV10 was off by 0.33 eV on average (98% of their mean size), and too low in each. On the same structures the error was 0.26 eV (77%) in HSE06-D3(BJ), 0.21 eV (62%) in rev-vdW-DF2, 0.19 eV (57%) in RPBE. An apparent activation energy of sticking is only a rough measure of the saddle's energy from the gas. RPBE has no dispersion term, so can put a state that dispersion binds, as it does a large adsorbed molecule, far too high. The methods' agreement is therefore also counted without it."}], "members": [{"member": "Ge, at the two atoms of one dimer (bare Ge and bare Ge)", "r²SCAN+rVV10": 0.58, "HSE06-D3(BJ)": 0.63, "rev-vdW-DF2": 0.8, "RPBE": 0.99, "ωB97M-V on a cluster": 0.53}, {"member": "Si, at the two atoms of one dimer (bare Si and bare Si)", "note": "Its own record lists a doubt. Its largest rise ends at a product far above its lowest.", "r²SCAN+rVV10": -0.14, "HSE06-D3(BJ)": -0.09, "rev-vdW-DF2": -0.02, "RPBE": 0.18}, {"member": "Si₀.₂₅Ge₀.₇₅, at the two atoms of one dimer (bare Si and bare Si)", "r²SCAN+rVV10": -0.1, "HSE06-D3(BJ)": -0.05, "rev-vdW-DF2": 0.07, "RPBE": 0.24, "ωB97M-V on a cluster": -0.17}, {"member": "Si₀.₅Ge₀.₅, at the two atoms of one dimer (bare Si and bare Si)", "r²SCAN+rVV10": -0.1, "HSE06-D3(BJ)": -0.04, "rev-vdW-DF2": 0.06, "RPBE": 0.24, "ωB97M-V": -0.24}, {"member": "Si₀.₇₅Ge₀.₂₅, at the two atoms of one dimer (bare Si and bare Si)", "r²SCAN+rVV10": -0.14, "CCSD(T) on a cluster": -0.13, "HSE06-D3(BJ)": -0.09, "rev-vdW-DF2": 0.0, "RPBE": 0.19, "ωB97M-V on a cluster": -0.21}], "agreement": {"margin": 0.03, "all methods but RPBE and ωB97M-V on a cluster and CCSD(T) on a cluster": {"on_each_member's_sign": {"agree": 1, "disagree": 2, "too_close_to_tell": 2}, "on_each_pair's_order": {"agree": 8, "disagree": 0, "too_close_to_tell": 2}}, "all methods": {"on_each_member's_sign": {"agree": 1, "disagree": 4}, "on_each_pair's_order": {"agree": 8, "disagree": 0, "too_close_to_tell": 2}}, "HSE06-D3(BJ) against r²SCAN+rVV10": {"on_each_member's_sign": {"agree": 5, "disagree": 0}, "on_each_pair's_order": {"agree": 8, "disagree": 0, "too_close_to_tell": 2}, "mean_difference": 0.052, "mean_absolute_difference_as_percent_of_the_mean_size": 24.5, "mean_absolute_difference_in_changes_between_members_as_percent_of_their_mean_size": 1.4}, "rev-vdW-DF2 against r²SCAN+rVV10": {"on_each_member's_sign": {"agree": 1, "disagree": 2, "too_close_to_tell": 2}, "on_each_pair's_order": {"agree": 8, "disagree": 0, "too_close_to_tell": 2}, "mean_difference": 0.162, "mean_absolute_difference_as_percent_of_the_mean_size": 76.4, "mean_absolute_difference_in_changes_between_members_as_percent_of_their_mean_size": 15.5}, "RPBE against r²SCAN+rVV10": {"on_each_member's_sign": {"agree": 1, "disagree": 4}, "on_each_pair's_order": {"agree": 8, "disagree": 0, "too_close_to_tell": 2}, "mean_difference": 0.348, "mean_absolute_difference_as_percent_of_the_mean_size": 164.2, "mean_absolute_difference_in_changes_between_members_as_percent_of_their_mean_size": 12.8}, "ωB97M-V on a cluster against r²SCAN+rVV10": {"on_each_member's_sign": {"agree": 3, "disagree": 0}, "on_each_pair's_order": {"agree": 3, "disagree": 0}, "mean_difference": -0.0633, "mean_absolute_difference_as_percent_of_the_mean_size": 23.2, "mean_absolute_difference_in_changes_between_members_as_percent_of_their_mean_size": 2.8}}}]}